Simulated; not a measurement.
{"formula": "BaAu2SnSe4", "space_group": "I222", "property": "infrared spectrum", "method": {"name": "r²SCAN+rVV10, from the harmonic vibrations at Γ and the Born charges, with the response to a field in r²SCAN", "program": "dft", "known_error": "In our tests of r²SCAN on 200 measured infrared and Raman lines of 41 crystals, half of the frequencies were within 1.6% and nine in ten within 7%, soft ones worst, but no intensity was compared with a measurement."}, "notes": ["By symmetry, the optical modes are 4A, seen in Raman spectra alone; and 5B1 + 6B2 + 6B3, seen in both Raman and infrared spectra.", "Only a few kinds of bond are examined in naming a mode's motion, so it may also stretch others.", "The lines are at their harmonic, transverse frequencies. Stability away from Γ wasn't calculated. Intensities are areas, averaged over directions and for a mole of the formula as it's written. A relative one has the largest as 100, and is null where symmetry forbids the line. Brackets give the direction of the field that is absorbed. Only the main shares of the kinetic energy are given.", "The values leave out spin–orbit coupling."], "caution": "The crystal's structure or ground state is in some doubt; see the notes after the results.", "values": {"infrared_active_lines": 17, "strongest_line_cm-1": 213, "its_intensity_km_per_mol": 217, "total_intensity_km_per_mol": 852, "highest_polar_longitudinal_frequency_cm-1": 241, "lines": [{"frequency_cm-1": 29, "symmetry": "B3 (∥ a)", "relative_intensity": 5, "raman_active": true, "kinetic_energy": "Ba 57%, Se 29%"}, {"frequency_cm-1": 31, "symmetry": "B2 (∥ b)", "relative_intensity": 9, "raman_active": true, "kinetic_energy": "Ba 47%, Au 27%, Se 25%"}, {"frequency_cm-1": 49, "symmetry": "B3 (∥ a)", "relative_intensity": 0, "raman_active": true, "kinetic_energy": "Au 89%"}, {"frequency_cm-1": 54, "symmetry": "B1 (∥ c)", "relative_intensity": 4, "raman_active": true, "kinetic_energy": "Au 56%, Ba 26%"}, {"frequency_cm-1": 55, "symmetry": "B2 (∥ b)", "relative_intensity": 2, "raman_active": true, "kinetic_energy": "Sn 37%, Se 36%"}, {"frequency_cm-1": 62, "symmetry": "B2 (∥ b)", "relative_intensity": 2, "raman_active": true, "kinetic_energy": "Au 81%"}, {"frequency_cm-1": 74, "symmetry": "A", "relative_intensity": null, "raman_active": true, "kinetic_energy": "Au 98%"}, {"frequency_cm-1": 83, "symmetry": "B1 (∥ c)", "relative_intensity": 3, "raman_active": true, "kinetic_energy": "Ba 35%, Sn 32%, Se 30%"}, {"frequency_cm-1": 91, "symmetry": "B3 (∥ a)", "relative_intensity": 4, "raman_active": true, "kinetic_energy": "Sn 46%, Se 38%, Au 16%"}, {"frequency_cm-1": 99, "symmetry": "B3 (∥ a)", "relative_intensity": 20, "raman_active": true, "kinetic_energy": "Se 75%, Ba 23%"}, {"frequency_cm-1": 103, "symmetry": "B2 (∥ b)", "relative_intensity": 32, "raman_active": true, "kinetic_energy": "Se 76%, Ba 24%"}, {"frequency_cm-1": 109, "symmetry": "A", "relative_intensity": null, "raman_active": true, "kinetic_energy": "Se 98%"}, {"frequency_cm-1": 126, "symmetry": "B1 (∥ c)", "relative_intensity": 72, "raman_active": true, "kinetic_energy": "Se 70%, Ba 24%"}, {"frequency_cm-1": 179, "symmetry": "A", "relative_intensity": null, "raman_active": true, "kinetic_energy": "Se 100%", "motion": "stretches Au–Se"}, {"frequency_cm-1": 184, "symmetry": "A", "relative_intensity": null, "raman_active": true, "kinetic_energy": "Se 100%", "motion": "stretches Sn–Se"}, {"frequency_cm-1": 188, "symmetry": "B1 (∥ c)", "relative_intensity": 3, "raman_active": true, "kinetic_energy": "Se 99%", "motion": "stretches Au–Se"}, {"frequency_cm-1": 213, "symmetry": "B3 (∥ a)", "relative_intensity": 100, "raman_active": true, "kinetic_energy": "Se 58%, Au 29%", "motion": "stretches Au–Se"}, {"frequency_cm-1": 220, "symmetry": "B2 (∥ b)", "relative_intensity": 40, "raman_active": true, "kinetic_energy": "Se 57%, Au 34%", "motion": "stretches Au–Se"}, {"frequency_cm-1": 228, "symmetry": "B2 (∥ b)", "relative_intensity": 21, "raman_active": true, "kinetic_energy": "Se 59%, Sn 36%", "motion": "stretches Sn–Se"}, {"frequency_cm-1": 229, "symmetry": "B3 (∥ a)", "relative_intensity": 33, "raman_active": true, "kinetic_energy": "Se 63%, Sn 26%", "motion": "stretches Sn–Se"}, {"frequency_cm-1": 233, "symmetry": "B1 (∥ c)", "relative_intensity": 42, "raman_active": true, "kinetic_energy": "Se 55%, Sn 45%", "motion": "stretches Sn–Se"}]}, "structure": {"cell": {"a": 6.83, "b": 8.052, "c": 8.375}, "sites": [["Ba", "2a", 0, 0, 0], ["Au", "4j", 0, 0.5, 0.1757], ["Sn", "2c", 0, 0, 0.5], ["Se", "8k", 0.2136, 0.1829, 0.3209]], "relaxed_in": "r²SCAN+rVV10", "starting_structure": "a calculated one, made by putting other elements into a structure from the Materials Project or the Crystallography Open Database and relaxing it with the learned potential PET-OMat"}, "ground_state": {"method": "r²SCAN+rVV10", "program": "dft", "energy_above_hull_meV_per_atom": 22, "magnetic_order": "none"}, "notes_on_the_results": {"notes": ["The Born charges, as means over directions and each element's atoms, are 2.88 for Ba, 0.45 for Au, 2.90 for Sn and −1.67 for Se. A line's dipole needn't follow from the mean Born charges, since their principal values run from 2.26 to 3.30 for Ba, from −0.03 to 1.10 for Au, from 2.03 to 3.72 for Sn and from −2.14 to −1.33 for Se.", "The remaining notes are on the crystal's structure and ground state.", "The crystal lies 22 meV per atom above another structure of this formula, one built by analogy with a form of BaAu₂SnS₄, in space group C222_1.", "At its size, the gap in r²SCAN+rVV10 is typically 20 to 40% too narrow, by our tests, and can be under half the real one."]}, "run_times": {"this_property": ["r²SCAN+rVV10 finite-difference Γ-point phonons with their ground state (8 atoms, 108 k-points): 45 s on 16 vCPUs (AMD EPYC).", "r²SCAN DFPT permittivity and Born charges with their ground state (8 atoms, 108 k-points, further k-points of its own for the field's response): 33 s on 16 vCPUs (AMD EPYC).", "Together these used 21 vCPU-minutes."]}}